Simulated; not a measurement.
{"formula": "MnCu8Ga2", "space_group": "C2/m", "property": "plasma frequency and Fermi velocity", "method": {"name": "r²SCAN", "program": "The DFT code and BoltzTraP2 26.3.1", "known_error": "In our tests on 28 metals, its plasma frequencies missed the measured ones by 13% in the median and were mostly too high, most of all in the magnets Fe and FeSn, at 1.7 and 2.6 times the measured."}, "notes": ["BoltzTraP2 interpolated the bands from 13952 irreducible k-points. The sums over the Fermi surface are at 300 K, without spin–orbit coupling. The plasma frequency is Drude's, unscreened. All electrons are taken to have one mean free path λ, which isn't calculated. Correlations that make electrons heavier are left out.", "These are the figures of the magnetic order that is given, and can change much with that order.", "The remaining notes are on the crystal's structure and ground state.", "r²SCAN can give a metal moments that are too large, or that the real one lacks, and can choose the wrong order."], "structure": {"cell": {"a": 13.003, "b": 3.73, "c": 5.86, "beta": 107.44}, "sites": [["Mn", "2a", 0, 0, 0], ["Cu", "4i", 0.0913, 0, 0.4602], ["Cu", "4i", 0.1807, 0, 0.9121], ["Cu", "4i", 0.3621, 0, 0.8095], ["Cu", "4i", 0.4559, 0, 0.2734], ["Ga", "4i", 0.2753, 0, 0.3483]], "relaxed_in": "r²SCAN", "starting_structure": "a calculated one from the Alexandria database"}, "values": {"plasma_frequency_eV": 5.08, "rms_fermi_velocity_1e5_m_per_s": 6.59, "resistivity_times_mean_free_path_1e-16_ohm_m2": 13.5, "lowest_plasma_frequency_eV": 4.22, "highest_plasma_frequency_eV": 5.84, "resistivity_times_mean_free_path_along_best_axis_1e-16_ohm_m2": 10.7, "resistivity_times_mean_free_path_along_worst_axis_1e-16_ohm_m2": 17.9}, "ground_state": {"method": "r²SCAN", "program": "dft", "energy_above_hull_meV_per_atom": 46, "magnetic_order": "antiferromagnetic"}, "notes_on_the_results": {"notes": ["The plasma frequency is 5.84 eV along b, 5.04 at 9° from the normal to the bc plane and 4.22 at 9° from c, with a root mean square of 5.08. On their own k-mesh, these sums have 0.28 states per eV and atom at the Fermi level.", "The resistivity times λ is 10.7 × 10⁻¹⁶ Ω m² along b, 13.7 at 7° from the normal to the bc plane and 17.9 at 7° from c, with a harmonic mean of 13.5."]}, "run_times": {"this_property": ["r²SCAN single point with band energies, 108 runs (22 atoms, 432 k-points, spin-polarised): from 58 s (bands at 160 k-points) to 8.0 min (bands at 217 k-points) on 16 vCPUs, summing to 3.5 h.", "BoltzTraP2, band interpolation and Boltzmann transport, 4 runs (22 atoms, 22 bands): from 10 s (96 irreducible k-points) to 33 s (1,564 irreducible k-points) on 4 vCPUs (AMD EPYC), summing to 75 s.", "BoltzTraP2, band interpolation and Boltzmann transport, 2 runs (22 atoms, 22 bands): 66 s (4,774 irreducible k-points) and 11 min (13,952 irreducible k-points) on 32 vCPUs (Intel Xeon).", "Together these used 62 vCPU-hours."]}}